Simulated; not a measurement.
{"material": "amorphous Si₇₃Al₂₇ oxynitride with 43% N", "family": "silicate glasses and oxynitrides", "design": {"base": "Si", "second": "Al", "second_percent": 27, "third": null, "third_percent": 0, "fourth": null, "fourth_percent": 0, "nitrogen": 43}, "nominal_atomic_percent": {"Al": 10.65, "N": 26.04, "O": 34.51, "Si": 28.8}, "method": "One cell of this glass, which learned potentials quenched from the melt and DFT then relaxed. One cell's values scatter about the glass's. Springs kept the hot anions from pairing. So fast a quench leaves more disorder than a real glass has, and the composition may really crystallise or unmix. VASP then calculated the cells in r²SCAN+rVV10 at one k-point, without spin. A cell counts as relaxed if no force is over 0.15 eV/Å. A learned potential proposes how the ions follow a strain or a field, and directions in which it slides are pinned. That can leave one cell's modulus a fifth too high. The moduli are Voigt's averages, an upper bound. Neighbours are counted within 1.32 times the cation's usual distance to its three nearest anions, and their means are over the cations. The mean bond length averages each kind of bond's median. The formation energy is from the elements' crystals and molecules, whose runs had their own cutoff and k-meshes, with no correction. The electrons' responses are plain r²SCAN's. The spectrum is of independent electrons on a finer mesh, with the empty bands raised by HSE06's shift. Tauc's line is fitted where α is 30,000 to 200,000 per cm, and no gap is given where it ends well below the cells' lowest transitions. The index is at 633 nm, from ε∞ in a finite field, with that spectrum's dispersion.", "check_against_measurements": {"summary": "Against measurements on dense films and bulk glasses of oxides and oxynitrides, this method's mean error, and its root-mean-square error in a change, were: density 1% low and 5% (45 cases); Young's modulus 18% low and 21% (29 cases); index 1% high and 3% (34 cases); dielectric constant κ 3% low and 37% (76 cases); Tauc gap 13% low and 23% (31 cases, and 1 with no value). Over amorphous materials of all sorts, they were 1% high and 2% for 50 bond lengths, and 1% high and 13% for 53 coordination numbers. No formation energy or thermal conductivity was compared.", "properties": {"density": {"bar": "met", "least_change_taken_as_resolved": "12%"}, "Young's modulus": {"bar": "missed, with an error in a change of 21% (23% among films), against a bar of 11% and 64% for predicting no change", "least_change_taken_as_resolved": "26%"}, "refractive index": {"bar": "missed, with an error in a change of 4.1% among films, against a bar of 3.5% and 19% for predicting no change", "least_change_taken_as_resolved": "7%"}, "dielectric constant κ": {"bar": "missed, with an error in a change of 37% (45% among films), against a bar of 15% and 90% for predicting no change", "least_change_taken_as_resolved": "57%"}, "Tauc gap": {"bar": "missed, with an error in a change of 23%, against a bar of 9% and 39% for predicting no change", "least_change_taken_as_resolved": "26%"}, "mean bond length": {"bar": "missed, with an error in a change of 2.7% among films, against a bar of 2% and 22% for predicting no change", "least_change_taken_as_resolved": "4%"}, "mean coordination number": {"bar": "missed, with an error in a change of 13% (15% among films), against a bar of 10% and 69% for predicting no change", "least_change_taken_as_resolved": "17%"}}}, "atoms_in_the_cell": {"Al": 11, "N": 27, "O": 36, "Si": 30}, "density_g_per_cm3": 2.88, "youngs_modulus_gpa": 175.662, "mean_coordination": 4.098, "mean_bond_length_angstrom": 1.731, "formation_energy_ev_per_atom": -2.137, "static_dielectric_constant": 6.76, "refractive_index": 1.774, "tauc_gap_ev": 5.821, "bulk_modulus_gpa": 127.096, "shear_modulus_gpa": 69.177, "electronic_dielectric_constant": 3.088, "hse06_gap_between_levels_at_gamma_ev": 5.072, "failures": [], "structure_from_the_learned_potential": {"cubic_cell_side_angstrom": 10.656, "positions_angstrom": {"Al": [[9.759, 1.259, 6.558], [1.47, 7.023, 6.035], [3.122, 4.996, 9.786], [9.12, 10.473, 8.687], [6.498, 4.217, 4.91], [1.834, 8.15, 0.573], [7.427, 9.575, 6.385], [2.578, 1.95, 10.599], [0.738, 4.904, 7.513], [0.45, 8.037, 8.495], [7.098, 1.575, 4.505]], "N": [[9.337, 6.797, 3.683], [8.394, 4.391, 4.707], [8.321, 9.067, 4.865], [6.936, 8.277, 7.616], [10.348, 9.722, 3.068], [4.461, 6.728, 2.174], [3.515, 9.026, 0.764], [8.914, 1.48, 4.418], [8.106, 0.439, 7.205], [1.818, 8.674, 7.236], [5.418, 0.843, 7.377], [8.677, 9.793, 10.36], [9.314, 2.883, 10.479], [0.409, 8.424, 10.225], [0.588, 8.435, 5.001], [6.998, 1.577, 0.464], [1.598, 7.753, 2.41], [0.4, 5.476, 5.454], [2.813, 6.502, 0.339], [4.12, 1.652, 5.001], [6.298, 10.574, 4.93], [7.818, 10.458, 2.485], [5.758, 5.962, 4.65], [4.295, 1.503, 9.994], [5.57, 7.068, 10.014], [4.664, 0.778, 2.104], [2.081, 5.098, 2.945]], "O": [[8.984, 7.242, 1.065], [3.969, 9.665, 6.026], [10.066, 9.294, 7.581], [4.839, 6.642, 7.263], [4.307, 8.819, 8.515], [9.724, 1.674, 2.011], [3.061, 3.711, 0.478], [0.179, 3.417, 3.818], [10.061, 2.908, 6.233], [7.133, 5.703, 8.411], [10.235, 4.053, 8.411], [3.484, 2.614, 7.522], [2.888, 0.254, 8.107], [6.995, 4.367, 10.617], [6.889, 2.589, 5.995], [7.239, 2.632, 8.644], [4.768, 4.644, 9.335], [3.26, 2.877, 2.879], [2.177, 0.698, 1.071], [6.174, 8.345, 3.221], [2.258, 3.654, 5.39], [10.064, 1.294, 8.407], [6.021, 2.752, 3.601], [2.241, 4.921, 8.332], [2.571, 10.072, 3.284], [1.325, 2.388, 9.551], [6.038, 10.028, 0.362], [7.082, 6.008, 2.339], [0.523, 6.638, 7.544], [8.731, 6.53, 6.453], [3.034, 6.443, 5.44], [9.077, 7.372, 9.052], [0.885, 3.27, 1.383], [9.299, 4.608, 1.881], [4.725, 4.234, 5.924], [0.488, 0.376, 5.944]], "Si": [[6.114, 5.389, 9.679], [4.338, 7.494, 0.565], [5.86, 6.734, 3.15], [9.516, 3.087, 4.738], [9.352, 0.49, 3.026], [3.597, 3.003, 5.976], [4.511, 1.981, 3.324], [2.729, 6.493, 2.21], [9.936, 3.168, 1.38], [4.086, 1.343, 8.345], [8.7, 6.103, 2.215], [1.289, 4.493, 4.382], [10.462, 2.7, 9.213], [9.413, 8.209, 10.493], [8.017, 6.948, 7.853], [6.919, 1.68, 7.394], [5.469, 7.713, 8.349], [2.312, 3.764, 1.92], [9.328, 5.783, 5.114], [7.549, 10.564, 0.742], [1.288, 9.082, 3.381], [9.674, 8.433, 4.104], [4.87, 0.331, 5.781], [7.62, 2.901, 10.234], [0.6, 9.53, 6.384], [7.089, 9.531, 3.752], [3.257, 9.471, 7.496], [3.264, 10.388, 1.788], [5.388, 0.909, 0.484], [4.521, 5.953, 5.838]]}}, "structure_relaxed_by_dft": {"cubic_cell_side_angstrom": 10.647, "positions_angstrom": {"Al": [[9.759, 1.255, 6.545], [1.469, 7.019, 6.034], [3.12, 4.991, 9.771], [9.112, 10.47, 8.674], [6.492, 4.213, 4.92], [1.841, 8.151, 0.561], [7.421, 9.562, 6.374], [2.568, 1.953, 10.601], [0.744, 4.894, 7.489], [0.406, 8.016, 8.487], [7.087, 1.578, 4.506]], "N": [[9.328, 6.79, 3.676], [8.384, 4.383, 4.705], [8.314, 9.067, 4.852], [6.937, 8.27, 7.615], [10.343, 9.719, 3.059], [4.458, 6.707, 2.173], [3.518, 9.024, 0.763], [8.905, 1.468, 4.421], [8.1, 0.443, 7.185], [1.805, 8.66, 7.236], [5.415, 0.834, 7.377], [8.673, 9.794, 10.345], [9.313, 2.884, 10.464], [0.416, 8.442, 10.214], [0.591, 8.423, 4.988], [6.995, 1.576, 0.467], [1.585, 7.739, 2.395], [0.393, 5.47, 5.448], [2.812, 6.505, 0.337], [4.108, 1.652, 5.005], [6.287, 10.565, 4.924], [7.818, 10.435, 2.475], [5.764, 5.96, 4.652], [4.287, 1.503, 9.999], [5.574, 7.058, 10.012], [4.664, 0.769, 2.114], [2.079, 5.091, 2.949]], "O": [[8.977, 7.245, 1.062], [3.955, 9.653, 6.025], [10.043, 9.288, 7.556], [4.856, 6.623, 7.261], [4.293, 8.793, 8.509], [9.704, 1.686, 2.012], [3.062, 3.717, 0.479], [0.183, 3.403, 3.812], [10.06, 2.903, 6.226], [7.148, 5.697, 8.417], [10.226, 4.059, 8.397], [3.482, 2.608, 7.527], [2.885, 0.249, 8.111], [6.99, 4.363, 10.624], [6.873, 2.594, 5.993], [7.233, 2.631, 8.641], [4.768, 4.634, 9.331], [3.255, 2.87, 2.88], [2.17, 0.706, 1.087], [6.156, 8.344, 3.217], [2.247, 3.654, 5.403], [10.059, 1.295, 8.396], [6.008, 2.753, 3.6], [2.251, 4.912, 8.308], [2.576, 10.048, 3.29], [1.332, 2.391, 9.535], [6.032, 10.017, 0.356], [7.074, 6.012, 2.329], [0.52, 6.623, 7.535], [8.729, 6.538, 6.441], [3.033, 6.45, 5.437], [9.099, 7.381, 9.034], [0.887, 3.269, 1.372], [9.293, 4.613, 1.878], [4.716, 4.233, 5.916], [0.495, 0.373, 5.93]], "Si": [[6.116, 5.383, 9.679], [4.34, 7.49, 0.568], [5.851, 6.729, 3.148], [9.508, 3.08, 4.732], [9.342, 0.491, 3.019], [3.589, 3.003, 5.982], [4.502, 1.973, 3.328], [2.725, 6.483, 2.204], [9.928, 3.174, 1.374], [4.084, 1.337, 8.35], [8.691, 6.105, 2.213], [1.284, 4.487, 4.382], [10.458, 2.702, 9.197], [9.414, 8.218, 10.493], [8.02, 6.945, 7.846], [6.913, 1.68, 7.39], [5.472, 7.705, 8.348], [2.311, 3.761, 1.923], [9.316, 5.774, 5.106], [7.545, 10.554, 0.738], [1.283, 9.065, 3.37], [9.661, 8.427, 4.091], [4.861, 0.326, 5.782], [7.618, 2.9, 10.231], [0.601, 9.517, 6.372], [7.078, 9.525, 3.742], [3.241, 9.453, 7.496], [3.261, 10.377, 1.789], [5.383, 0.91, 0.492], [4.522, 5.954, 5.83]]}}, "run_times": ["melt and quench on the learned potential PET-MAD-S 1.6 (with VASP's single points, to correct its pressure), 6 runs (101 to 104 atoms): 3,342 to 5,488 s each on 4 vCPUs (AMD EPYC, Intel Xeon).", "r²SCAN+rVV10 relaxation in VASP, 6 runs (101 to 104 atoms): 183 to 363 s each on 16 vCPUs (AMD EPYC, Intel Xeon).", "r²SCAN response to a field in VASP, 4 runs (104 atoms): 825 to 1,514 s each on 16 vCPUs (AMD EPYC, Intel Xeon).", "r²SCAN+rVV10 force constants in VASP, 4 runs (104 atoms): 542 to 686 s each on 16 vCPUs (AMD EPYC).", "r²SCAN+rVV10 elastic constants in VASP, 6 runs (101 to 104 atoms): 584 to 873 s each on 16 vCPUs (AMD EPYC).", "HSE06 levels in VASP, 4 runs (104 atoms): 104 to 141 s each on 16 vCPUs (AMD EPYC, Intel Xeon).", "r²SCAN optical spectrum in VASP, 4 runs (104 atoms): 357 to 534 s each on 16 vCPUs (AMD EPYC)."]}